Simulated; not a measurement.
{"formula": "Zn3Fe2(SeO3)6", "space_group": "P2_1/c", "property": "refractive index and optical absorption", "method": {"name": "r²SCAN+U by independent particles, moved to HSE06's gap, without excitons, local fields, phonons or spin–orbit coupling", "program": "dft", "known_error": "We have no test on magnets, and in our tests on 54 other crystals with direct gaps over 1.2 eV, it missed the refractive index measured below the gap by 3% on average."}, "notes": ["In a magnet one shift for all transitions is crude, and those within an ion's own shell, which colour many such crystals, are missing.", "The onsets share the error of HSE06's gap. In our tests on 44 magnetic insulators of 3d metals, HSE06 missed the measured gap, mostly an edge of absorption, by 0.7 eV on average, and was usually too wide.", "The remaining notes are on the crystal's structure and ground state.", "In our tests on oxides, the gap in r²SCAN with a U missed measured ones by 0.5 eV on average, and was about as often too wide as too narrow.", "r²SCAN+U can choose the wrong magnetic order, or give one to a crystal that really has none."], "structure": {"cell": {"a": 12.532, "b": 8.355, "c": 7.694, "beta": 96.36}, "sites": [["Zn", "2a", 0, 0, 0], ["Zn", "4e", 0.1216, 0.1011, 0.3826], ["Fe", "4e", 0.3282, 0.504, 0.1387], ["Se", "4e", 0.1048, 0.6805, 0.1827], ["Se", "4e", 0.2784, 0.0985, 0.0569], ["Se", "4e", 0.4543, 0.6986, 0.8631], ["O", "4e", 0.0007, 0.7396, 0.5449], ["O", "4e", 0.0257, 0.5274, 0.2409], ["O", "4e", 0.1634, 0.0422, 0.1414], ["O", "4e", 0.1759, 0.5885, 0.0318], ["O", "4e", 0.2516, 0.0191, 0.8556], ["O", "4e", 0.2509, 0.2006, 0.5138], ["O", "4e", 0.3669, 0.7308, 0.1951], ["O", "4e", 0.3864, 0.5307, 0.9131], ["O", "4e", 0.4507, 0.1135, 0.7532]], "relaxed_in": "r²SCAN+U (U = 2.5 eV on Fe)", "starting_structure": "a measured one from the Crystallography Open Database"}, "values": {"refractive_index_at_long_wavelengths": 1.93, "electronic_permittivity": 3.71, "refractive_index_at_589_nm": 1.98, "refractive_index_at_589_nm_by_polarisation": {"at 40° from c": 1.92, "along b": 1.98, "at 33° from a": 2.04}, "birefringence_at_long_wavelengths": 0.107, "birefringence_at_589_nm": 0.122, "abbe_number": 22, "onset_of_direct_absorption_at_1_per_μm_eV": 3.62, "onset_above_band_gap_eV": 0.05, "onset_of_direct_absorption_at_10_per_μm_eV": 3.84, "direct_absorption_at_589_nm_per_μm": 0, "efficiency_of_an_ideal_solar_cell_0.5_μm_thick_by_direct_absorption_percent": 0.8}, "ground_state": {"method": "r²SCAN+U", "program": "dft", "energy_above_hull_meV_per_atom": 0, "magnetic_order": "antiferromagnetic"}, "notes_on_the_results": {"notes": ["Every transition is moved up by 0.96 eV, which makes the least direct gap 3.60 eV, as in HSE06. The band gap in HSE06 is 3.57 eV, and without phonons nothing is absorbed between the two.", "The transition across r²SCAN+U's least direct gap, at Γ, is weak: its Kane energy 2|p|²/m is 0.03 eV, as a mean over polarisations. Several states lie at each end, and the Kane energy is summed over those at one end. The first transition at that point whose mean Kane energy is 1 eV or more lies 2.62 eV higher.", "The polarisations' onsets lie close together: their spread, from where one reaches 1 per μm to where all do, is 0.05 eV.", "Up to 11 eV, the mean ε₂, smoothed by 0.1 eV, has peaks of 1.1 at 4.1 eV and 3.9 at 7.3 eV."]}, "run_times": {"this_property": ["HSE06 single point with band energies (58 atoms, 8 k-points, bands at 4 k-points, spin-polarised): 1.9 min on 32 vCPUs (AMD EPYC).", "r²SCAN+U single point with independent-particle optics (58 atoms, 60 k-points, 191 empty bands, k·p interpolation between the k-points, spin-polarised): 51 min on 32 vCPUs (AMD EPYC).", "r²SCAN+U single point with independent-particle optics (58 atoms, 60 k-points, 1 k-point for the optics, 110 empty bands, spin-polarised): 8.7 min on 16 vCPUs (AMD EPYC).", "Together these used 31 vCPU-hours."]}}